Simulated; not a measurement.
{"material": "PbHf₀.₇₅Sn₀.₂₅O₃/LaSc₀.₅Lu₀.₅O₃ on PbHf₀.₇₅Sn₀.₂₅O₃(001)", "family": "junctions of perovskite oxides", "design": {"substrate": "PbHf0.75Sn0.25O3", "face": "001", "first": "PbHf0.75Sn0.25O3", "second": "LaSc0.5Lu0.5O3"}, "junction": "PbHf₀.₇₅Sn₀.₂₅O₃/LaSc₀.₅Lu₀.₅O₃ on PbHf₀.₇₅Sn₀.₂₅O₃(001)", "structure": "perovskite", "substrate": "PbHf₀.₇₅Sn₀.₂₅O₃", "face": "(001)", "method": {"program": "dft", "version": "0.2.0 for most permittivities and relaxations of superlattices", "settings": "PAW at 520 eV. Each layer is relaxed in r²SCAN as a strained bulk crystal. Its band edges are those of a dielectric-dependent hybrid, which is PBE0 with its share of exact exchange set once to the inverse of the layer's electronic permittivity in r²SCAN. r²SCAN adds the shifts from a finer k-mesh and from spin–orbit coupling. The potentials at the atoms of an r²SCAN superlattice line up the two layers, whose middles are held while the interfaces relax, and the barriers are the mean of its two interfaces'."}, "check_against_measurements": {"summary": "The barrier for holes was compared with five measured junctions (Schafranek et al., 2011; Treske et al., 2015; Baniecki et al., 2017; Kim et al., 2019; Hoffmann et al., 2026), which are too few for a verdict. Two of the five are photoemission values that their authors think 0.3 and 0.4 eV too small, and two more junctions were left out since laboratories disagree. Its mean error was 0.58 eV in a value, more than the measured values' mean size of 0.34 eV, and 0.43 eV in a change between two junctions, which beats predicting no change (0.73 eV) only through one of the five. Two barriers calculated as 1.1 eV were measured as 0.16 and 0.30 eV, and one calculated as −0.54 eV as 0.15 eV. HSE06, which hadn't been chosen beforehand, did better on the same five, with 0.37 eV in a value and 0.16 eV in a change. The barrier for electrons did worse than predicting no change, with a mean error of 1.2 eV on six junctions, whose values were derived from valence offsets and gaps, or from tunnelling fits that their authors call underestimates (Kim et al., 2017 and 2019; Cho et al., 2021). Alloys and the gaps are unchecked.", "properties": {"barrier for holes": {"bar": "missed, with too few cases, an error in a change of 0.43 eV, against a bar of 0.35 and 0.73 for predicting no change, and an error in a value of 0.58 eV, against a bar of 0.17", "least_change_taken_as_resolved": "0.75 eV"}}, "failed": {"barrier for electrons": "an error in a change of 0.83 eV, against a bar of 0.13 and 0.27 for predicting no change"}}, "warnings": "An alloy is one small ordered cell, the interfaces are undoped, and the atoms don't vibrate. Whether a layer could be grown, or would relax its strain, separate or take another structure, is untested. Each bulk layer keeps a centre of inversion, so a ferroelectric is calculated unpolarised. The superlattice's free planes can polarise. In five junctions with a titanate, barring their moves in the plane changed the r²SCAN line-up by up to 0.05 eV. Relaxed in the DFT code's r²SCAN, eleven alloys' lattice constants lay from 0.1% below to 0.8% above the interpolated ones, so an alloy's strains can be out by that much. Two B cations in equal amounts are in rock-salt order, whose gap may be far from a random alloy's. The layers share an AO plane at one interface and a BO₂ plane at the other, and the barriers are the mean of the two. Those planes leave no charge even where the cations' valences differ, so any electron gas is left out.", "definitions": "The barrier for electrons is the second layer's conduction edge less the first's, and that for holes is the first's valence edge less the second's. Of the four methods, the last is the result, and the only one that the check against measurements speaks of. The substrate only sets the lattice in the plane. Strain is positive under tension, against a lattice that in an alloy is interpolated linearly between calculated ones.", "barriers_from_the_first_layer_into_the_second_eV": {"r²SCAN": {"electrons": 1.233, "holes": 0.07}, "HSE06": {"electrons": 1.771, "holes": 0.495}, "dielectric-dependent hybrid": {"electrons": 1.871, "holes": 0.687}, "that hybrid with spin–orbit coupling": {"electrons": 2.237, "holes": 0.518}}, "calculated_alignment": "straddling (type I)", "layers": [{"material": "PbHf₀.₇₅Sn₀.₂₅O₃", "is_an_ordered_model_of_an_alloy": true, "strains_along_the_cell_vectors_in_the_plane_percent": [0.0, 0.0], "principal_strains_in_the_plane_percent": [0.0, 0.0], "strain_along_the_growth_percent": -0.12, "mean_bonds_A": {"Hf–O": 2.085, "Sn–O": 2.071}, "mean_B_O_B_angles_degrees": {"in the plane": 160.1, "across the plane": 159.8}, "electronic_permittivity_r2scan": 5.69, "share_of_exact_exchange": 0.176, "orbitals_of_the_edges_r2scan": {"valence": {"O 2p": 0.753, "Pb 6s": 0.236}, "conduction": {"O 2s": 0.166, "O 2p": 0.078, "Hf 5s": 0.007, "Hf 6s": 0.008, "Hf 5d": 0.06, "Sn 5s": 0.007, "Pb 6p": 0.673}}, "gap_eV": {"r²SCAN": 3.165, "HSE06": 3.758, "dielectric-dependent hybrid": 3.92, "that hybrid with spin–orbit coupling": 3.569}, "structure_before_relaxing_A": {"symbols": ["O", "O", "O", "O", "O", "O", "O", "O", "O", "O", "O", "O", "Hf", "Hf", "Hf", "Sn", "Pb", "Pb", "Pb", "Pb"], "cell": [[5.8, 0.0, 0.0], [0.0, 5.8, 0.0], [0.0, 0.0, 8.202]], "positions": [[1.305, 1.595, -0.205061], [4.205, 1.305, 0.205061], [1.595, 4.495, -0.205061], [4.495, 4.205, 0.205061], [0.289984, 0.0, 2.0505], [2.610016, 2.9, 2.0505], [1.305, 1.595, 4.306061], [4.205, 1.305, 3.895939], [1.595, 4.495, 4.306061], [4.495, 4.205, 3.895939], [-0.289984, 0.0, 6.1515], [3.189984, 2.9, 6.1515], [0.0, 0.0, 0.0], [2.9, 2.9, 0.0], [0.0, 0.0, 4.101], [2.9, 2.9, 4.101], [2.9, 0.0, 2.0505], [0.0, 2.9, 2.0505], [2.9, 0.0, 6.1515], [0.0, 2.9, 6.1515]]}, "structure_after_relaxing_A": {"symbols": ["O", "O", "O", "O", "O", "O", "O", "O", "O", "O", "O", "O", "Hf", "Hf", "Hf", "Sn", "Pb", "Pb", "Pb", "Pb"], "cell": [[5.8, 0.0, 0.0], [0.0, 5.8, 0.0], [0.001091, -0.002702, 8.192356]], "positions": [[1.258376, 1.640162, 7.92592], [4.157235, 1.259152, 0.270881], [1.643856, 4.538146, 7.921475], [4.542715, 4.157135, 0.266436], [0.359691, 0.026483, 2.049755], [2.531978, 2.932247, 2.056875], [1.331842, 1.577575, 4.384221], [4.216417, 1.328864, 3.810569], [1.584674, 4.468434, 4.381787], [4.46925, 4.219722, 3.808135], [5.4414, -0.029185, 6.142601], [3.269113, 2.86505, 6.135481], [-0.0, -0.0, 0.0], [2.9, 2.9, 0.0], [0.000546, -0.001351, 4.096178], [2.900546, 2.898649, 4.096178], [2.936026, -0.05744, 2.061105], [-0.041411, 2.845045, 2.056887], [2.865065, 0.054738, 6.131251], [0.042502, 2.952253, 6.135469]]}}, {"material": "LaSc₀.₅Lu₀.₅O₃", "is_an_ordered_model_of_an_alloy": true, "strains_along_the_cell_vectors_in_the_plane_percent": [-0.41, -0.41], "principal_strains_in_the_plane_percent": [-0.41, -0.41], "strain_along_the_growth_percent": 0.36, "mean_bonds_A": {"Sc–O": 2.112, "Lu–O": 2.196}, "warning": "The spin–orbit shift of a valence edge with Lu 4f in it is r²SCAN's, and is too large. In LaLuO₃ the DFT code gives 0.21 eV in r²SCAN, and 0.04 eV in the hybrid itself.", "mean_B_O_B_angles_degrees": {"in the plane": 145.8, "across the plane": 144.0}, "electronic_permittivity_r2scan": 4.51, "share_of_exact_exchange": 0.222, "orbitals_of_the_edges_r2scan": {"valence": {"O 2p": 0.762, "Lu 4f": 0.197, "La 5p": 0.007, "La 5d": 0.023, "La 4f": 0.007}, "conduction": {"O 2p": 0.021, "Sc 3d": 0.348, "Lu 5d": 0.161, "La 5d": 0.109, "La 4f": 0.359}}, "gap_eV": {"r²SCAN": 4.468, "HSE06": 6.024, "dielectric-dependent hybrid": 6.478, "that hybrid with spin–orbit coupling": 6.324}, "structure_before_relaxing_A": {"symbols": ["O", "O", "O", "O", "O", "O", "O", "O", "O", "O", "O", "O", "Sc", "Lu", "Lu", "Sc", "La", "La", "La", "La"], "cell": [[5.8, 0.0, 0.0], [0.0, 5.8, 0.0], [0.0, 0.0, 8.256431]], "positions": [[1.305, 1.595, -0.20642], [4.205, 1.305, 0.20642], [1.595, 4.495, -0.20642], [4.495, 4.205, 0.20642], [0.289987, 0.0, 2.064108], [2.610013, 2.9, 2.064108], [1.305, 1.595, 4.334636], [4.205, 1.305, 3.921795], [1.595, 4.495, 4.334636], [4.495, 4.205, 3.921795], [-0.289987, 0.0, 6.192323], [3.189987, 2.9, 6.192323], [0.0, 0.0, 0.0], [2.9, 2.9, 0.0], [0.0, 0.0, 4.128216], [2.9, 2.9, 4.128216], [2.9, 0.0, 2.064108], [0.0, 2.9, 2.064108], [2.9, 0.0, 6.192323], [0.0, 2.9, 6.192323]]}, "structure_after_relaxing_A": {"symbols": ["O", "O", "O", "O", "O", "O", "O", "O", "O", "O", "O", "O", "Sc", "Lu", "Lu", "Sc", "La", "La", "La", "La"], "cell": [[5.8, 0.0, 0.0], [0.0, 5.8, 0.0], [0.040573, 0.0, 8.26565]], "positions": [[1.169351, 1.711887, 7.781768], [4.108048, 1.138448, 0.485383], [1.732526, 4.661552, 7.780267], [4.671222, 4.088113, 0.483881], [0.64253, 0.22506, 2.022233], [2.277757, 3.12506, 2.110591], [1.228334, 1.761552, 4.618208], [4.049065, 1.188113, 3.648944], [1.791509, 4.611887, 4.616706], [4.612239, 4.038448, 3.647442], [5.198043, -0.22506, 6.243416], [3.562817, 2.67494, 6.155058], [-0.0, -0.0, -0.0], [2.9, 2.9, -0.0], [0.020287, -0.0, 4.132825], [2.920287, 2.9, 4.132825], [2.978654, -0.248736, 2.073578], [-0.058367, 2.651264, 2.059247], [2.86192, 0.248736, 6.192072], [0.09894, 3.148736, 6.206403]]}}], "superlattice": {"thicknesses_A": {"LaSc₀.₅Lu₀.₅O₃": 22.7, "PbHf₀.₇₅Sn₀.₂₅O₃": 26.6}, "atoms_held": [1, 3, 6, 8, 11, 14, 17, 20, 23, 26, 29, 31, 34, 36, 39, 42, 45, 48, 51, 53, 56, 59, 63, 66, 70, 73, 76, 79, 82, 85, 89, 92, 95, 98, 102, 105, 108, 111, 115, 118], "structure_before_relaxing_A": {"symbols": ["O", "O", "O", "O", "O", "O", "O", "O", "O", "O", "O", "O", "O", "O", "O", "O", "O", "O", "O", "O", "O", "O", "O", "O", "O", "O", "O", "O", "O", "O", "O", "O", "O", "Sc", "Sc", "Sc", "Lu", "Lu", "Lu", "Lu", "Lu", "Sc", "Sc", "Sc", "La", "La", "La", "La", "La", "La", "La", "La", "La", "La", "La", "O", "O", "O", "O", "O", "O", "O", "O", "O", "O", "O", "O", "O", "O", "O", "O", "O", "O", "O", "O", "O", "O", "O", "O", "O", "O", "O", "O", "O", "O", "O", "O", "O", "O", "O", "O", "O", "O", "O", "Hf", "Hf", "Hf", "Hf", "Hf", "Hf", "Hf", "Hf", "Hf", "Hf", "Sn", "Sn", "Sn", "Pb", "Pb", "Pb", "Pb", "Pb", "Pb", "Pb", "Pb", "Pb", "Pb", "Pb", "Pb", "Pb"], "cell": [[5.8, 0.0, 0.0], [0.0, 5.8, 0.0], [0.115122, -0.008782, 49.355695]], "positions": [[1.243899, 1.703106, 48.871813], [1.169351, 1.711887, 7.781768], [1.209924, 1.711887, 16.047418], [4.148621, 1.138448, 8.751033], [4.189194, 1.138448, 17.016683], [1.807074, 4.65277, 48.870312], [1.732526, 4.661552, 7.780267], [1.773099, 4.661552, 16.045917], [4.711795, 4.088113, 8.749531], [4.752368, 4.088113, 17.015181], [0.64253, 0.22506, 2.022233], [0.683103, 0.22506, 10.287883], [0.723676, 0.22506, 18.553533], [2.277757, 3.12506, 2.110591], [2.31833, 3.12506, 10.376241], [2.358903, 3.12506, 18.641891], [1.228334, 1.761552, 4.618208], [1.268907, 1.761552, 12.883858], [1.30948, 1.761552, 21.149508], [4.049065, 1.188113, 3.648944], [4.089638, 1.188113, 11.914594], [4.130211, 1.188113, 20.180244], [1.791509, 4.611887, 4.616706], [1.832082, 4.611887, 12.882356], [1.872655, 4.611887, 21.148006], [4.612239, 4.038448, 3.647442], [4.652812, 4.038448, 11.913092], [4.693385, 4.038448, 20.178742], [5.198043, 5.57494, 6.243416], [5.238616, 5.57494, 14.509066], [3.562817, 2.67494, 6.155058], [3.60339, 2.67494, 14.420708], [3.643963, 2.67494, 22.686358], [-0.0, -0.0, 0.0], [0.040573, -0.0, 8.26565], [0.081146, -0.0, 16.5313], [2.940573, 2.9, 8.26565], [2.981146, 2.9, 16.5313], [0.020287, -0.0, 4.132825], [0.06086, -0.0, 12.398475], [0.101433, -0.0, 20.664125], [2.920287, 2.9, 4.132825], [2.96086, 2.9, 12.398475], [3.001433, 2.9, 20.664125], [2.978654, 5.551264, 2.073578], [3.019227, 5.551264, 10.339228], [3.0598, 5.551264, 18.604878], [5.741633, 2.651264, 2.059247], [5.782206, 2.651264, 10.324897], [5.822779, 2.651264, 18.590547], [2.86192, 0.248736, 6.192072], [2.902493, 0.248736, 14.457722], [0.09894, 3.148736, 6.206403], [0.139513, 3.148736, 14.472053], [0.180086, 3.148736, 22.737703], [1.369133, 1.642189, 24.512191], [1.370224, 1.639487, 32.704547], [1.371315, 1.636785, 40.896902], [4.269083, 1.258477, 25.049508], [4.270174, 1.255775, 33.241864], [4.271265, 1.253073, 41.43422], [4.157235, 1.259152, 0.270881], [1.754613, 4.540173, 24.507746], [1.755704, 4.537471, 32.700102], [1.756795, 4.534769, 40.892458], [4.654563, 4.15646, 25.045063], [4.655654, 4.153758, 33.237419], [4.656745, 4.151056, 41.429775], [4.542715, 4.157135, 0.266436], [0.471539, 0.025808, 26.828382], [0.47263, 0.023106, 35.020738], [0.473721, 0.020404, 43.213094], [2.643826, 2.931572, 26.835502], [2.644917, 2.92887, 35.027858], [2.646008, 2.926168, 43.220214], [1.44369, 1.5769, 29.162848], [1.444781, 1.574198, 37.355204], [1.445872, 1.571496, 45.54756], [4.328265, 1.328189, 28.589196], [4.329356, 1.325487, 36.781552], [4.330447, 1.322785, 44.973908], [1.696522, 4.467759, 29.160414], [1.697613, 4.465057, 37.35277], [1.698704, 4.462355, 45.545126], [4.581098, 4.219047, 28.586762], [4.582189, 4.216345, 36.779118], [4.58328, 4.213643, 44.971474], [5.552157, 5.772842, 22.728872], [5.553248, 5.77014, 30.921228], [5.554339, 5.767438, 39.113584], [5.55543, 5.764736, 47.30594], [3.380961, 2.864375, 30.914108], [3.382052, 2.861673, 39.106464], [3.383143, 2.858971, 47.29882], [0.111848, -0.000675, 24.778627], [0.112939, -0.003377, 32.970983], [0.11403, -0.006079, 41.163339], [3.011848, 2.899325, 24.778627], [3.012939, 2.896623, 32.970983], [3.01403, 2.893921, 41.163339], [2.9, 2.9, 0.0], [0.112394, -0.002026, 28.874805], [0.113485, -0.004728, 37.06716], [0.114576, -0.00743, 45.259516], [3.012394, 2.897974, 28.874805], [3.013485, 2.895272, 37.06716], [3.014576, 2.89257, 45.259516], [3.047874, 5.741885, 26.839732], [3.048965, 5.739183, 35.032088], [3.050056, 5.736481, 43.224444], [0.070437, 2.84437, 26.835514], [5.871528, 2.841668, 35.02787], [5.872619, 2.838966, 43.220226], [2.975822, 0.056765, 22.717522], [2.976913, 0.054063, 30.909878], [2.978004, 0.051361, 39.102234], [2.979095, 0.048659, 47.29459], [0.15435, 2.951578, 30.914096], [0.155441, 2.948876, 39.106452], [0.156532, 2.946174, 47.298808]]}, "structure_after_relaxing_A": {"symbols": ["O", "O", "O", "O", "O", "O", "O", "O", "O", "O", "O", "O", "O", "O", "O", "O", "O", "O", "O", "O", "O", "O", "O", "O", "O", "O", "O", "O", "O", "O", "O", "O", "O", "Sc", "Sc", "Sc", "Lu", "Lu", "Lu", "Lu", "Lu", "Sc", "Sc", "Sc", "La", "La", "La", "La", "La", "La", "La", "La", "La", "La", "La", "O", "O", "O", "O", "O", "O", "O", "O", "O", "O", "O", "O", "O", "O", "O", "O", "O", "O", "O", "O", "O", "O", "O", "O", "O", "O", "O", "O", "O", "O", "O", "O", "O", "O", "O", "O", "O", "O", "O", "Hf", "Hf", "Hf", "Hf", "Hf", "Hf", "Hf", "Hf", "Hf", "Hf", "Sn", "Sn", "Sn", "Pb", "Pb", "Pb", "Pb", "Pb", "Pb", "Pb", "Pb", "Pb", "Pb", "Pb", "Pb", "Pb"], "cell": [[5.8, 0.0, 0.0], [0.0, 5.8, 0.0], [0.115122, -0.008782, 49.355695]], "positions": [[1.3111, 1.755947, 49.199734], [1.169351, 1.711887, 7.781768], [1.209997, 1.712994, 16.03839], [4.148621, 1.138448, 8.751033], [4.181332, 1.13516, 17.009795], [1.886795, 4.646687, 49.202761], [1.732526, 4.661552, 7.780267], [1.771141, 4.662863, 16.046386], [4.711795, 4.088113, 8.749531], [4.747391, 4.094861, 17.02491], [0.581678, 0.197706, 2.052982], [0.683103, 0.22506, 10.287883], [0.714433, 0.230277, 18.539412], [2.358532, 3.076001, 2.070842], [2.31833, 3.12506, 10.376241], [2.372794, 3.120356, 18.630432], [1.217939, 1.777236, 4.594352], [1.268907, 1.761552, 12.883858], [1.179985, 1.870007, 21.03205], [4.035543, 1.18039, 3.664268], [4.089638, 1.188113, 11.914594], [4.108754, 1.202142, 20.172604], [1.805326, 4.622541, 4.577314], [1.832082, 4.611887, 12.882356], [1.839328, 4.60086, 21.03744], [4.627352, 4.022568, 3.664752], [4.652812, 4.038448, 11.913092], [4.685001, 4.035622, 20.240867], [5.194431, 5.571319, 6.25109], [5.238616, 5.57494, 14.509066], [3.558599, 2.673701, 6.153164], [3.60339, 2.67494, 14.420708], [3.530198, 2.868746, 22.749483], [0.031716, -0.046149, 0.032495], [0.040573, 0.0, 8.26565], [0.074238, 0.006536, 16.526988], [2.940573, 2.9, 8.26565], [2.983301, 2.898232, 16.52726], [0.002312, 0.001325, 4.144206], [0.06086, 0.0, 12.398475], [0.097548, 0.020585, 20.634111], [2.940625, 2.899566, 4.13689], [2.96086, 2.9, 12.398475], [2.963592, 2.879808, 20.652506], [2.943388, 5.57066, 2.059848], [3.019227, 5.551264, 10.339228], [3.045682, 5.543521, 18.598632], [5.761066, 2.659432, 2.050434], [5.782206, 2.651264, 10.324897], [5.825465, 2.667265, 18.610593], [2.858574, 0.246781, 6.186048], [2.902493, 0.248736, 14.457722], [0.098383, 3.146094, 6.202739], [0.139513, 3.148736, 14.472053], [0.13174, 3.145643, 22.672543], [1.329323, 1.674213, 24.402552], [1.370224, 1.639487, 32.704547], [1.360534, 1.658587, 40.905611], [4.26977, 1.273845, 25.073692], [4.270174, 1.255775, 33.241864], [4.291411, 1.281003, 41.431158], [4.164368, 1.312654, 0.499541], [1.655103, 4.461599, 24.410028], [1.755704, 4.537471, 32.700102], [1.768962, 4.558789, 40.90807], [4.648847, 4.151546, 25.037191], [4.655654, 4.153758, 33.237419], [4.635609, 4.182208, 41.422606], [4.523854, 4.174112, 0.510689], [0.435553, -0.119381, 26.826193], [0.47263, 0.023106, 35.020738], [0.473605, 0.116846, 43.221313], [2.67276, 2.799081, 26.833818], [2.644917, 2.92887, 35.027858], [2.655635, 2.985955, 43.220636], [1.503766, 1.517469, 29.164371], [1.444781, 1.574198, 37.355204], [1.4624, 1.583562, 45.516337], [4.344215, 1.343006, 28.614458], [4.329356, 1.325487, 36.781552], [4.406826, 1.403467, 44.978342], [1.636756, 4.411892, 29.181824], [1.697613, 4.465057, 37.35277], [1.708951, 4.478131, 45.506789], [4.554423, 4.243942, 28.600557], [4.582189, 4.216345, 36.779118], [4.517975, 4.288609, 45.007932], [5.455064, 5.61361, 22.779479], [5.548681, 5.713932, 30.922672], [5.554339, 5.767438, 39.113584], [5.635006, 5.975427, 47.325318], [3.384445, 2.842518, 30.916572], [3.382052, 2.861673, 39.106464], [3.310599, 3.016422, 47.329146], [0.103759, 0.067424, 24.773684], [0.112939, -0.003377, 32.970983], [0.106221, -0.019751, 41.16496], [3.01143, 2.932753, 24.751316], [3.012939, 2.896623, 32.970983], [3.022114, 2.888123, 41.164559], [2.894693, 2.872636, 0.024244], [0.127216, 0.033278, 28.883432], [0.113485, -0.004728, 37.06716], [0.098926, -0.054834, 45.279027], [3.006678, 2.922844, 28.877882], [3.013485, 2.895272, 37.06716], [3.024829, 2.874687, 45.260119], [3.091345, 5.976493, 26.875045], [3.048965, 5.739183, 35.032088], [3.025295, 5.635144, 43.228523], [0.051453, 3.093817, 26.838692], [5.871528, 2.841668, 35.02787], [5.898996, 2.682224, 43.22868], [2.962535, 0.0912, 22.629164], [2.982409, 0.105207, 30.91774], [2.978004, 0.051361, 39.102234], [2.95005, -0.210615, 47.300067], [0.145931, 3.037008, 30.921208], [0.155441, 2.948876, 39.106452], [0.1775, 2.61108, 47.297567]]}}, "run_times": ["r²SCAN relaxation of a strained layer in the DFT code, 4 runs (20 atoms): 53 to 151 s each on 16 vCPUs (AMD EPYC, Intel Xeon).", "r²SCAN bands and permittivity of a strained layer in the DFT code, 2 runs (20 atoms): 136 to 166 s each on 16 vCPUs (AMD EPYC, Intel Xeon).", "r²SCAN, HSE06, dielectric-dependent hybrid and spin–orbit levels of a strained layer in the DFT code, 2 runs (20 atoms): 306 to 667 s each on 16 vCPUs (Intel Xeon).", "r²SCAN relaxation of the superlattice (120 atoms): 830 s on 16 vCPUs (Intel Xeon)."]}